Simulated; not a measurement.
{"material": "amorphous Ge₂₂Te₅₈Se₂₀", "family": "selector and phase-change alloys", "design": {"base": "Te", "second": "Se", "second_percent": 20, "third": "Ge", "third_percent": 22, "fourth": null, "fourth_percent": 0}, "nominal_atomic_percent": {"Ge": 22.0, "Se": 20.0, "Te": 58.0}, "method": "One cell of this glass, which learned potentials quenched from the melt and DFT then relaxed. One cell's values scatter about the glass's. The melts were cooled under a load, which was chosen to bring six trial glasses near their measured densities. So fast a quench leaves more disorder than a real glass has, and the composition may really crystallise or unmix. VASP then calculated the cells in r²SCAN+rVV10 at one k-point, without spin. A cell counts as relaxed if no force is over 0.15 eV/Å. A learned potential proposes how the ions follow a strain or a field, and directions in which it slides are pinned. That can leave one cell's modulus a fifth too high. The moduli are Voigt's averages, an upper bound. Neighbours are counted within 0.4 Å of the sum of their covalent radii but not across four-membered rings, and their means are over the atoms. The mean bond length averages each kind of bond's median. The formation energy is from the elements' crystals and molecules, whose runs had their own cutoff and k-meshes, with no correction. The electrons' responses are plain r²SCAN's. The spectrum is of independent electrons on a finer mesh, with the empty bands raised by HSE06's shift. Tauc's line is fitted where α is 100,000 to 400,000 per cm. The index is at 1550 nm, from that spectrum alone. The index leaves out the defects' absorption, below the Tauc gap or under 0.25 eV in r²SCAN. A nearly gapless cell's index can be a fifth from the others'.", "check_against_measurements": {"summary": "Against measurements on chalcogenide films and glasses, this method's mean error, and its root-mean-square error in a change, were: density 3% low and 4% (32 cases, and 1 with no value); Young's modulus 14% low and 20% (32 cases); index 7% high and 11% (18 cases); dielectric constant κ 4% high and 24% (8 cases, and 2 with no value); Tauc gap 22% low and 29% (27 cases). Over amorphous materials of all sorts, they were 1% high and 2% for 50 bond lengths, and 1% high and 13% for 53 coordination numbers. Between like materials the Tauc gap did no better than predicting no change. There were too few cases to judge dielectric constant κ. No formation energy or thermal conductivity was compared.", "properties": {"density": {"bar": "met", "least_change_taken_as_resolved": "10%"}, "Young's modulus": {"bar": "missed, with an error in a change of 20%, against a bar of 13% and 44% for predicting no change", "least_change_taken_as_resolved": "22%"}, "refractive index": {"bar": "missed, with an error in a change of 11%, against a bar of 3.5% and 22% for predicting no change", "least_change_taken_as_resolved": "13%"}, "mean bond length": {"bar": "missed, with an error in a change of 2.7% among films, against a bar of 2% and 22% for predicting no change", "least_change_taken_as_resolved": "4%"}, "mean coordination number": {"bar": "missed, with an error in a change of 13% (15% among films), against a bar of 10% and 69% for predicting no change", "least_change_taken_as_resolved": "17%"}}, "failed": {"Tauc gap, between like materials": "an error in a change of 29%, against a bar of 9% and 24% for predicting no change"}}, "atoms_in_the_cell": {"Ge": 22, "Se": 20, "Te": 58}, "density_g_per_cm3": 5.119, "youngs_modulus_gpa": 16.458, "mean_coordination": 2.44, "mean_bond_length_angstrom": 2.594, "formation_energy_ev_per_atom": -0.003, "bulk_modulus_gpa": 12.88, "shear_modulus_gpa": 6.394, "failures": [], "structure_from_the_learned_potential": {"cubic_cell_side_angstrom": 14.936, "positions_angstrom": {"Ge": [[6.338, 14.537, 4.069], [13.946, 14.18, 5.572], [1.666, 5.688, 4.095], [0.312, 2.635, 10.638], [2.359, 3.363, 2.134], [0.64, 12.687, 1.452], [12.88, 4.618, 13.126], [6.173, 4.23, 0.783], [13.109, 13.732, 11.239], [7.152, 14.587, 7.948], [2.159, 10.588, 14.591], [8.509, 10.443, 4.555], [12.649, 10.654, 4.422], [7.457, 1.445, 13.565], [13.566, 1.073, 13.502], [9.049, 14.083, 10.945], [14.003, 2.264, 7.334], [2.771, 14.851, 3.451], [8.016, 8.3, 7.563], [12.39, 3.483, 4.86], [3.743, 13.705, 6.627], [7.527, 11.68, 13.31]], "Se": [[4.023, 10.054, 1.057], [3.25, 3.899, 4.272], [9.471, 0.187, 13.064], [5.267, 12.68, 5.104], [2.173, 12.567, 3.292], [14.276, 0.036, 7.966], [11.571, 4.808, 11.084], [4.816, 0.666, 2.544], [0.138, 5.91, 5.943], [1.229, 1.219, 2.184], [8.373, 0.954, 9.549], [1.999, 12.966, 14.406], [9.086, 12.516, 5.58], [7.855, 6.0, 6.894], [14.614, 2.651, 5.058], [6.849, 9.123, 5.633], [2.615, 0.629, 5.711], [0.627, 3.594, 8.531], [12.982, 13.713, 13.637], [7.376, 12.37, 10.999]], "Te": [[2.169, 11.665, 7.108], [4.002, 3.39, 10.801], [0.667, 8.399, 6.406], [8.878, 6.814, 10.597], [5.283, 0.22, 12.801], [7.755, 4.717, 9.125], [12.491, 6.734, 14.578], [11.349, 0.001, 5.603], [4.12, 10.419, 8.576], [8.178, 12.112, 7.915], [13.044, 6.609, 9.825], [8.454, 4.337, 3.757], [10.687, 9.83, 0.373], [1.758, 0.508, 11.239], [3.654, 7.519, 1.14], [4.191, 6.035, 11.449], [3.788, 3.668, 14.928], [4.711, 14.593, 8.887], [6.889, 8.625, 9.893], [10.394, 9.364, 7.995], [6.867, 9.19, 13.658], [10.648, 8.986, 4.121], [2.267, 6.652, 9.46], [12.189, 2.774, 14.872], [2.376, 9.363, 12.289], [10.453, 5.225, 2.014], [4.573, 3.397, 8.039], [9.953, 12.25, 14.128], [13.823, 10.231, 9.687], [7.322, 11.169, 2.325], [12.389, 5.891, 3.856], [12.835, 1.454, 10.926], [11.038, 1.716, 3.504], [11.616, 6.833, 7.538], [7.817, 2.211, 1.117], [0.323, 12.578, 10.373], [4.032, 11.396, 11.137], [4.121, 6.109, 7.542], [14.887, 9.376, 3.822], [13.574, 14.286, 2.1], [2.968, 7.935, 3.861], [9.404, 8.063, 13.629], [11.634, 3.438, 7.37], [8.262, 3.555, 12.24], [12.942, 11.861, 6.661], [0.457, 4.616, 12.376], [7.337, 1.218, 5.858], [11.076, 12.735, 9.976], [14.721, 10.301, 0.768], [6.458, 5.941, 2.727], [14.36, 8.145, 12.988], [8.235, 13.736, 2.437], [5.487, 12.931, 14.393], [6.74, 5.48, 13.474], [0.384, 5.003, 1.944], [11.807, 12.194, 2.463], [1.263, 1.145, 13.887], [12.588, 10.095, 12.133]]}}, "structure_relaxed_by_dft": {"cubic_cell_side_angstrom": 15.084, "positions_angstrom": {"Ge": [[6.422, 14.67, 4.108], [14.182, 14.394, 5.613], [1.675, 5.778, 4.14], [0.287, 2.632, 10.716], [2.4, 3.38, 2.2], [0.654, 12.863, 1.436], [12.966, 4.665, 13.262], [6.289, 4.226, 0.792], [13.179, 13.841, 11.316], [7.235, 14.758, 8.014], [2.079, 10.737, 14.697], [8.561, 10.562, 4.613], [12.767, 10.838, 4.513], [7.576, 1.453, 13.726], [13.633, 1.086, 13.589], [9.115, 14.203, 11.081], [14.215, 2.294, 7.399], [2.818, 14.991, 3.482], [8.167, 8.321, 7.632], [12.555, 3.553, 4.924], [3.823, 13.897, 6.695], [7.586, 11.753, 13.428]], "Se": [[3.957, 10.096, 0.965], [3.277, 3.994, 4.317], [9.575, 0.157, 13.203], [5.336, 12.834, 5.172], [2.181, 12.718, 3.303], [14.5, 0.078, 8.049], [11.565, 4.85, 11.311], [4.886, 0.655, 2.591], [0.201, 6.059, 6.032], [1.267, 1.246, 2.263], [8.44, 0.923, 9.676], [2.067, 13.126, 14.569], [9.29, 12.592, 5.683], [8.235, 6.019, 6.944], [14.8, 2.723, 5.125], [6.954, 9.228, 5.756], [2.671, 0.643, 5.746], [0.705, 3.582, 8.62], [13.046, 13.885, 13.717], [7.425, 12.499, 11.132]], "Te": [[2.285, 11.845, 7.245], [3.989, 3.463, 10.846], [0.735, 8.558, 6.376], [8.972, 6.872, 10.707], [5.399, 0.214, 12.97], [7.965, 4.755, 9.191], [12.666, 6.777, 14.743], [11.525, 15.048, 5.508], [4.201, 10.495, 8.684], [8.24, 12.299, 7.976], [13.218, 6.491, 9.975], [8.546, 4.365, 3.749], [10.58, 9.814, 0.458], [1.7, 0.5, 11.419], [3.606, 7.565, 1.101], [4.109, 6.111, 11.503], [3.856, 3.725, 0.072], [4.784, 14.827, 8.927], [6.973, 8.631, 9.937], [10.538, 9.35, 8.133], [6.926, 9.26, 13.809], [10.75, 9.16, 4.182], [2.298, 6.797, 9.475], [12.329, 2.798, 15.009], [2.263, 9.455, 12.415], [10.59, 5.343, 2.123], [4.54, 3.499, 8.083], [10.029, 12.227, 14.264], [13.894, 10.39, 9.777], [7.242, 11.268, 2.434], [12.483, 6.014, 4.009], [12.945, 1.427, 10.997], [11.165, 1.845, 3.519], [11.896, 6.94, 7.682], [7.987, 2.248, 1.16], [0.277, 12.667, 10.547], [4.08, 11.341, 11.286], [4.22, 6.213, 7.598], [14.979, 9.518, 3.862], [13.722, 14.413, 2.111], [2.94, 8.045, 3.823], [9.443, 8.121, 13.686], [11.843, 3.413, 7.428], [8.274, 3.546, 12.316], [13.038, 12.121, 6.727], [0.386, 4.635, 12.443], [7.475, 1.186, 5.89], [11.136, 12.826, 10.062], [14.76, 10.534, 0.697], [6.533, 5.951, 2.729], [14.446, 8.265, 13.185], [8.284, 13.768, 2.478], [5.605, 13.078, 14.554], [6.72, 5.429, 13.567], [0.375, 4.997, 2.017], [11.997, 12.281, 2.441], [1.173, 1.204, 14.016], [12.603, 10.126, 12.171]]}}, "run_times": ["melt and quench on a learned NEP in LAMMPS, and an anneal on PET-MAD-S 1.6, 6 runs (100 atoms): 1,166 to 2,184 s each on 4 vCPUs (AMD EPYC).", "r²SCAN+rVV10 relaxation in VASP, 6 runs (100 atoms): 764 to 2,760 s each on 16 vCPUs (AMD EPYC, Intel Xeon).", "r²SCAN response to a field in VASP, 3 runs (100 atoms): 3,132 to 6,913 s each on 16 vCPUs (AMD EPYC).", "r²SCAN+rVV10 force constants in VASP, 3 runs (100 atoms): 625 to 733 s each on 16 vCPUs (AMD EPYC).", "r²SCAN+rVV10 elastic constants in VASP, 6 runs (100 atoms): 812 to 1,309 s each on 16 vCPUs (AMD EPYC, Intel Xeon).", "HSE06 levels in VASP, 4 runs (100 atoms): 236 to 305 s each on 16 vCPUs (AMD EPYC).", "r²SCAN optical spectrum in VASP, 4 runs (100 atoms): 432 to 679 s each on 16 vCPUs (AMD EPYC, Intel Xeon).", "r²SCAN response to a field in VASP, with no result: 117 s on 16 vCPUs (AMD EPYC)."]}